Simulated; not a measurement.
{"formula": "YMn2Si", "space_group": "R3m", "property": "relaxed structure and formation energy", "method": {"name": "r²SCAN", "program": "dft", "known_error": "On magnetic metals in our tests, it missed measured formation enthalpies by 0.08 eV per atom and volumes by 2% on average. Its competing phases and elements may have used any of our builds. Put on one zero, their energies agreed within 0.13 meV per atom in nine of ten, but about one magnetic run in fifty ended in another state."}, "notes": ["A learned potential took the relaxation's first steps, and DFT finished it. No distortion of lower symmetry was looked for, except any that an order of spins or orbitals brings, so the crystal may be unstable against one.", "The hull is built from a list of measured and predicted phases of these elements, in the same method. Most of those were relaxed by a learned potential and then loosely by DFT, which in a few left the potential's cell as it was.", "In our tests the cohesive energies of 22 transition metals missed by 0.4 eV per atom on average, and a compound carries its elements' errors in proportion.", "The states at the Fermi level are averaged over about 0.1 eV.", "A label such as Mn1 counts that element's sites, in the structure's order.", "The formation energy is relative to hcp Y (ferromagnetic in r²SCAN, unlike the real metal; the moments lower that metal by about 40 meV per Y atom), antiferromagnetic δ-Mn (lower in r²SCAN than its usual form) and diamond Si.", "Our list of phases has no other structure of this formula, so none was compared.", "r²SCAN can give a metal moments that are too large, or that the real one lacks, and can choose the wrong order.", "r²SCAN's large moments on Mn made several metals' volumes over 5% too large in our tests."], "structure": {"cell": {"a": 4.106, "c": 15.185}, "sites": [["Y", "3a", 0, 0, 0], ["Mn", "3a", 0, 0, 0.2011], ["Mn", "3a", 0, 0, 0.5034], ["Si", "3a", 0, 0, 0.7906]], "relaxed_in": "r²SCAN", "before_relaxation": {"source": "a calculated one from the Alexandria database", "space_group": "R3m", "cell": {"a": 3.889, "c": 15.35}, "sites": [["Y", "3a", 0, 0, 0], ["Mn", "3a", 0, 0, 0.2004], ["Mn", "3a", 0, 0, 0.5092], ["Si", "3a", 0, 0, 0.7969]]}}, "values": {"formation_energy_eV_per_atom": -0.402, "energy_above_hull_meV_per_atom": 102, "cohesive_energy_eV_per_atom": 4.21, "band_gap_eV": 0.0, "states_at_fermi_level_per_eV_per_atom": 0.44, "unenhanced_sommerfeld_coefficient_mJ_per_K2_per_mol_of_atoms": 1.05, "density_g_per_cm3": 5.1, "volume_Å3_per_atom": 18.48, "magnetic_order": "antiferromagnetic", "kind_of_order_is_decided_in_this_method": true, "net_moment_μB_per_formula_unit": 0.0, "dimensions_of_bonding": 3, "is_polar": true, "nearest_neighbours_Å": {"Mn–Mn": 2.42, "Mn–Si": 2.47, "Y–Si": 3.03}, "neighbours": {"Y": "4 Si (3 at 3.03 and 1 at 3.18 Å) and 10 Mn at 3.05 to 3.51 Å", "Mn1": "3 Mn at 2.42 Å, 3 Si at 2.64 Å and 4 Y (1 at 3.05 and 3 at 3.11 Å)", "Mn2": "3 Mn at 2.42 Å, 3 Si at 2.47 Å and 6 Y (3 at 3.43 and 3 at 3.51 Å) [distorted icosahedron]", "Si": "6 Mn (3 at 2.47 and 3 at 2.64 Å) and 4 Y (3 at 3.03 and 1 at 3.18 Å)"}, "lowest_mixture_of_other_formulas": [{"formula": "YMnSi", "space_group": "P4/nmm", "share_of_atoms": 0.75, "formation_energy_eV_per_atom": -0.673, "structure_is_from": "the Materials Project"}, {"formula": "Mn", "share_of_atoms": 0.25}], "energy_above_that_mixture_meV_per_atom": 102}, "run_times": {"relaxation_and_ground_state": ["The learned potential PET-OMat, first guess at the structure, which DFT may not use (4 atoms): 8 s on 4 vCPUs (AMD EPYC).", "r²SCAN single point (4 atoms, 196 k-points, spin-polarised): 82 s on 4 vCPUs (Intel Xeon).", "r²SCAN relaxation (4 atoms, 675 k-points, spin-polarised, 7 steps): 40 s on 4 vCPUs (Intel Xeon).", "r²SCAN relaxation, 3 runs (spin-polarised): from 8 s (8 atoms, 338 k-points, 6 steps) to 30 s (8 atoms, 338 k-points, 12 steps) on 16 vCPUs, summing to 60 s.", "r²SCAN single point, 8 runs (spin-polarised, light settings): from 9 s (4 atoms, 500 k-points) to 77 s (8 atoms, 250 k-points) on 4 vCPUs (Intel Xeon), summing to 3.9 min.", "r²SCAN single point, 4 runs (spin-polarised): from 8 s (8 atoms, 392 k-points, light settings) to 34 s (16 atoms, 256 k-points, light settings) on 16 vCPUs, summing to 82 s.", "r²SCAN single point with band energies (8 atoms, 722 k-points, bands at 180 k-points, spin-polarised): 12 s on 16 vCPUs (AMD EPYC).", "Together these used 65 vCPU-minutes."]}}